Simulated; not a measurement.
{"formula": "LiH2SeI", "space_group": "Pmma", "property": "effective masses", "method": {"name": "r²SCAN+rVV10 without spin–orbit coupling or phonons, as the bare bands' conductivity masses, averaged over each edge's carriers at 300 K", "program": "The DFT code and BoltzTraP2 26.3.1", "known_error": "In our tests against HSE06 with spin–orbit coupling, r²SCAN's mean masses were 8% off for the electrons of 12 semiconductors and 13% off for the holes of nine, which were mostly too light."}, "notes": ["The layers lie in the ab plane.", "A carrier's mass is the harmonic mean over directions.", "The distance to the next band is the least at one k-point, among the states within 0.1 eV of the edge.", "Spin–orbit coupling on its heavy atoms can change the masses markedly.", "Coordinates of k are in the reciprocal axes of the conventional cell.", "The remaining notes are on the crystal's structure and ground state.", "The gap in r²SCAN+rVV10 is typically 20 to 30% too narrow, by our tests.", "With spin–orbit coupling a gap in r²SCAN+rVV10 is usually too narrow, so it needn't be nearer the real one than the gap without."], "caution": "Some of these results are doubtful; see the notes after them.", "values": {"electron_mass_mₑ": 0.45, "electron_masses_by_direction_mₑ": {"along c": 0.23, "along b": 0.57, "along a": 2.0}, "electron_mass_within_layers_mₑ": 0.89, "electron_density_of_states_mass_mₑ": 0.62, "effective_density_of_conduction_states_at_300_K_per_cm3": 1.2e+19, "conduction_bottom_at": "zone-boundary point k = (0, 0.5, 0.5)", "distance_to_the_next_conduction_band_eV": 0.14, "hole_mass_mₑ": 1.1, "hole_masses_by_direction_mₑ": {"along c": 0.75, "along a": 1.0, "along b": 1.9}, "hole_mass_within_layers_mₑ": 1.3, "hole_density_of_states_mass_mₑ": 2.0, "effective_density_of_valence_states_at_300_K_per_cm3": 7.1e+19, "valence_top_at": "near k = (0.32, 0, 0)", "distance_to_the_next_valence_band_eV": 0.0}, "structure": {"cell": {"a": 7.297, "b": 4.261, "c": 6.673}, "sites": [["Li", "2a", 0, 0, 0], ["H", "4k", 0.25, 0.2453, 0.4625], ["Se", "2e", 0.25, 0, 0.3063], ["I", "2f", 0.25, 0.5, 0.8438]], "relaxed_in": "r²SCAN+rVV10", "starting_structure": "a calculated one, made by putting other elements into a structure from the Materials Project or the Crystallography Open Database and relaxing it with the learned potential PET-OMat"}, "ground_state": {"method": "r²SCAN+rVV10", "program": "dft", "energy_above_hull_meV_per_atom": 22, "magnetic_order": "none"}, "notes_on_the_results": {"notes": ["With spin–orbit coupling the valence top is at Γ, so the holes' masses may differ from these."]}, "run_times": {"this_property": ["r²SCAN+rVV10 single point with band energies, 2 runs (10 atoms, 48 k-points): 8 s (bands at 1 k-point) and 24 s (bands at 60 k-points) on 4 vCPUs (Intel Xeon).", "r²SCAN+rVV10 single point with band energies, 5 runs (10 atoms, 48 k-points): from 6 s (bands at 253 k-points) to 20 s (bands at 320 k-points) on 16 vCPUs (Intel Xeon), summing to 54 s.", "BoltzTraP2, band interpolation and Boltzmann transport (10 atoms, 8 bands, 815 irreducible k-points): 25 s on 4 vCPUs (AMD EPYC).", "Together these used 18 vCPU-minutes."]}}